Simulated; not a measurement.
{"formula": "Ca2LuSe3", "space_group": "P-3m1", "property": "optical response and colour of a metal", "method": {"name": "r²SCAN", "program": "dft", "known_error": "In our tests on 21 metals, its reflectance near 633 nm missed the measured one by 4 percentage points in the median, but by 19 to 28 in copper, TiN and AuAl₂, and in an earlier test by 38 in VN."}, "notes": ["The spectrum is that of independent particles, without local fields or spin–orbit coupling. The free electrons' damping isn't calculated, but taken as 0.1 eV. The transitions between bands are smeared by 0.1 eV, and their lifetimes, which would smooth peaks and dips, are left out.", "A reflectance is a flat surface's at normal incidence, and the colour is that of its mirror reflection in daylight. They and ε are means over polarisations. The film is free-standing and has that mean ε, and the sunlight is AM1.5G. The sphere is far smaller than the wavelength, and a value for a range is a mean over photon energy. The dip is the lowest clear local minimum from 390 to 750 nm, and its place is only rough.", "The lowest plasmon is taken as the first energy at which ε₁ rises through zero with an ε₂ under 2, or under 5 if that zero is sharp. The strongest peak of energy loss can lie far higher."], "structure": {"cell": {"a": 4.089, "c": 10.122}, "sites": [["Ca", "2d", "1/3", "2/3", 0.3304], ["Lu", "1a", 0, 0, 0], ["Se", "1b", 0, 0, 0.5], ["Se", "2d", "1/3", "2/3", 0.8435]], "relaxed_in": "r²SCAN", "starting_structure": "a calculated one from the Open Quantum Materials Database"}, "values": {"unscreened_plasma_energy_of_free_electrons_eV": 3.41, "least_unscreened_plasma_energy_over_polarisations_eV": 1.77, "polarisation_of_plasmon_and_onset": "across c", "lowest_plasmon_eV": 1.75, "interband_onset_eV": 0.78, "width_of_clear_window_above_plasmon_eV": 1.71, "reflectance_percent": {"450 nm": 12, "550 nm": 6, "633 nm": 6, "650 nm": 9}, "permittivity_at_633_nm": {"ε1": 0.96, "ε2": 0.9}, "dip_in_reflectance": {"wavelength_nm": 600, "reflectance_percent": 4}, "interband_ε2": {"0.5 eV": 0.0, "0.75 eV": 1.7, "1 eV": 19, "1.25 eV": 5.0, "1.5 eV": 2.2, "2 eV": 0.68, "3 eV": 0.61, "5 eV": 6.3}, "colour_CIELAB": {"L*": 31, "a*": 1, "b*": -18, "C*": 18}, "sunlight_absorbed_by_an_opaque_piece_percent": 62, "daylight_through_a_10_nm_film_percent": 92, "width_of_hyperbolic_range_eV": 0.43, "absorption_of_a_small_sphere_in_water_um2_per_um3": {"400 to 700 nm": 5.7, "700 to 1350 nm": 29}, "mean_interband_ε2_from_800_to_2500_nm": 6.4}, "ground_state": {"method": "r²SCAN", "program": "dft", "energy_above_hull_meV_per_atom": 18, "magnetic_order": "none"}, "notes_on_the_results": {"notes": ["The free electrons' plasma energy is 3.41 eV (4.0 across c and 1.8 along c). The plasmon is given for light polarised across c, where the crystal conducts best. With the transitions between bands, the lowest plasmon lies at 1.75 eV, where that polarisation's ε₁ rises through zero and ε₂, with the free electrons' part, is 0.93. By axis, the lowest plasmons are: 1.75 eV across c and 1.93 eV (a zero at 0.40 eV is too damped) along c.", "Up to 8 eV, the mean ε₂ of the transitions between bands has local peaks of 21 at 1.0 eV and 8.3 at 6.8 eV. For light polarised across c, the ε₂ of the transitions between bands first reaches 1 at 0.78 eV. It stays under 1 from the plasmon up to 3.45 eV, which is a clear window of 1.71 eV.", "At 633 nm, by axis, ε is 1.3 + 0.68i across c and 0.25 + 1.3i along c. Depending on the polarisation, it reflects 2% across c and 14% along c, a contrast of 11 points by the unrounded values.", "Between 0.5 and 5 eV, a small sphere of it in water absorbs with its most prominent peak at 1.42 eV, where its cross-section for each volume is 66 μm² per μm³ and ε is −3.1 + 1.6i for the polarisation that absorbs most. The sphere's plasmon needs ε₁ near −3.5 and a small ε₂.", "From 0.44 eV to 0.87 eV the crystal is hyperbolic: ε₁ is negative for one polarisation and positive for another, and in both larger in size than ε₂. The loss matters least at 0.67 eV, where ε is −26 + 5.2i across c and 20 + 1.3i along c. Its lower end is set by the positive ε₁, and just beyond it ε is 2.7 + 3.7i along c. Its upper end is set by the positive ε₁, and just beyond it ε is 36 + 39i along c."]}, "run_times": {"this_property": ["r²SCAN single point with independent-particle optics (6 atoms, 540 k-points, 104 bands, k·p interpolation between the k-points): 68 s on 4 vCPUs (Intel Xeon)."]}}